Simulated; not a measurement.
{"formula": "MgV4Rh5", "space_group": "P4/mmm", "property": "magnetic moments under pressure", "method": {"name": "r²SCAN, from cells of slightly less and more volume with the shape and atoms relaxed, at 0 K", "program": "dft", "known_error": "In our tests of r²SCAN on three strongly magnetic metals, the net moment's fall with pressure was within 12% of the measured one in two of them, but three times too small in YFe₂, and in 29 crystals whose d ln m/d ln V was 1 or more, another meta-GGA found no magnetic order in half, and typically differed by a factor of two in the rest."}, "notes": ["The remaining notes are on the crystal's structure and ground state.", "r²SCAN can give a metal moments that are too large, or that the real one lacks, and can choose the wrong order."], "caution": "The crystal's structure or ground state is in some doubt; see the notes after the results.", "values": {"log_moment_slope_with_log_volume": 2.61, "hydrostatic_bulk_modulus_GPa": 195}, "structure": {"cell": {"a": 2.805, "c": 17.651}, "sites": [["Mg", "1a", 0, 0, 0], ["V", "2g", 0, 0, 0.1993], ["V", "2g", 0, 0, 0.3999], ["Rh", "1d", 0.5, 0.5, 0.5], ["Rh", "2h", 0.5, 0.5, 0.1085], ["Rh", "2h", 0.5, 0.5, 0.3012]], "relaxed_in": "r²SCAN", "starting_structure": "a calculated one from the Alexandria database"}, "ground_state": {"method": "r²SCAN", "program": "dft", "energy_above_hull_meV_per_atom": 49, "magnetic_order": "antiferromagnetic", "kind_of_order_is_decided_in_this_method": false}, "notes_on_the_results": {"notes": ["With 2% less and more volume (steps of 0.02 in ln V), and the shape and atoms relaxed, in the same magnetic order, the pressure changes by +4.08 and −3.73 GPa, which is a bulk modulus of 195 GPa. Each 1% of volume changes a by 0.31% and c by 0.37%.", "The integral of the spin density's size, which is 0.48 μB per atom, changes by −5.41% when squeezed and by +5.03% when stretched, so d ln m/d ln V is 2.61.", "The remaining notes are on the crystal's structure and ground state.", "The magnetic order is undecided, since the lowest states are too close to rank with confidence."]}, "run_times": {"this_property": ["r²SCAN relaxation in a fixed cell, 5 runs (10 atoms, 676 k-points, spin-polarised): from 29 s (3 steps) to 2.2 min (4 steps) on 16 vCPUs, summing to 4.9 min."]}}